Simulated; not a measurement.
{"film": "amorphous In–Ga–Zn oxide (In:Ga:Zn = 2:1:2)", "defect": "one H in an oxygen vacancy", "method": "Plane-wave PAW DFT in VASP 6.6.1, with the potentials In_d, Ga_d_GW, Zn, O and H, at 450 eV, in a periodic amorphous cell of about 72 metal atoms, made self-consistent at the one k-point (¼, ¼, ¼). Each run begins with a rough one in PBEsol, which in a charged cell gives a BRMIX warning, as it starts from neutral atoms. Every run is a single point at a structure that r²SCAN relaxed in our DFT code, in a cell that a learned potential had quenched. A defect's structure is a minimum from a search about one site. It needn't be the lowest there, nor its charge the stable one. The cell has one defect for about 100 O, and a uniform background cancels any charge. Its O are matched to the perfect film's by the least movement, which also names any vacant site, and a distance from the defect is from the nearest of that site and its H. r²SCAN and LAK are meta-GGAs, and HSE06 is a screened hybrid. A quadrupole coupling, as NMR sees it, is C_Q = eQV_zz/h, where V_zz is the largest principal value in size of the electric field gradient at the nucleus, with the atoms at rest and no spin. η is that tensor's asymmetry, from 0 to 1, and near 1 the sign of C_Q means little. Q is 2.85783 for ²H, −25.58 for ¹⁷O, 772 for ¹¹⁵In, 107 for ⁷¹Ga and 122 for ⁶⁷Zn, in mb (Pyykkö, Mol. Phys. 116, 1328, 2018), the last good to 8%. The cores are frozen, so their polarisation is left out. The atoms described are any H, any hydroxyl's O, the nearest metal to any H on metal and, where electrons are trapped, the nearby metal or pair of metals whose spheres gain most s electrons in r²SCAN. Beside an H, those must also match the metals that hold the electrons in our DFT code. If that leaves no O or no metal, the most changed one is added, which is that within 4 Å whose 1s level the defect moves most, up or down. In, Ga and Zn count as bonded to O within 2.65, 2.35 and 2.5 Å, and to H within 2.45, 2.2 and 2.25, and H to O within 1.3.", "film's_making": "The film is modelled by 7 cubic, periodic and stoichiometric cells of 161 atoms, with no surface and no hydrogen of their own. A learned potential cooled each from a melt, at 10 K/ps from 1,900 to 700 K, at no pressure. 1 more of this film's cells was dropped for beginning to crystallise. r²SCAN relaxed the cells to zero pressure, though a cube keeps a shear stress of about 1 GPa, and aged them: it put a vacancy (neutral, and +2) or a proton at each O, or a hydride beside each metal atom, relaxed, undid that and relaxed again, and kept any form that was over 0.04 eV lower with no O–O or metal–metal bond. A wider search can still find lower ones. A sputtered or ALD film isn't made so, and its structure may differ.", "known_errors": "Against PySCF's r²SCAN with all electrons in 11 small molecules, the gradients at In, Ga and Zn were on average 10 to 12% too small with the usual potentials, and 2 to 4% with semicore ones, which free the next s and p shells. With either they were about 4% too small at O, and 3% too large at H. In four cells of amorphous InGaZnO₄, semicore potentials raised In's by 10%, Ga's by 9% and Zn's by 4%. No value here is corrected for that. In five defects' cells with the usual potentials, a cutoff of 600 eV or four k-points moved an element's in r²SCAN by under 1% on average. No larger cell was tried, and no second code has repeated a film.", "lab_check": "Against seven measured couplings of Zn, Ga and O in crystalline oxides and hydroxides, r²SCAN's median miss was 20%, which misses our bar of 15%, LAK's 20% and HSE06's 18%. r²SCAN's were 20 to 26% too small at three Ga, 43% at the one Zn, and up to 17% too large at three O. With semicore potentials, which we tried afterwards, its median miss was 18%. We found none at In or H, or in a film.", "series": "Quadrupole couplings: single H atoms in oxygen vacancies in amorphous In–Ga–Zn oxide (In:Ga:Zn = 2:1:2)", "cell": {"name": "cell 7, site 113", "atoms_with_no_defect": "In28 Ga14 Zn28 O91", "side_Å": 12.69, "film's_density_g/cm³": 6.03}, "charge": "+1", "hydrogen_is": "H on metal", "metals_about_the_vacant_site_in_the_perfect_film": "InGaZn", "atoms_within_4_Å_of_the_defect_or_described_below,_by_their_numbers_in_this_cell,_xyz_in_Å": "the vacant site: -0.19 -0.75 0.16; H 160: 0.00 0.00 0.00; Ga 41: 1.58 -0.04 0.34; Zn 66: -0.90 0.58 -1.41; O 136: -1.76 -1.71 2.09; Zn 44: 0.25 -1.81 2.58; O 119: 2.46 -0.55 -1.20; O 116: 2.00 -0.94 1.91; O 124: -2.68 0.21 -0.87; O 113: 2.20 1.56 1.02; O 95: -0.20 -0.27 -2.94; In 21: -1.69 -3.28 0.57; O 86: -1.04 2.52 -1.65; O 123: -1.99 2.13 1.30; O 115: -0.31 -3.81 -1.04; O 91: -0.02 -3.69 2.06; Ga 36: -3.33 1.13 0.53; In 12: 1.78 0.02 -3.09; O 93: -3.43 -2.63 -0.47; Zn 67: 1.67 -3.68 -1.42; Zn 62: 2.10 0.96 3.06; In 2: -1.00 3.71 0.23; O 155: 0.32 1.52 3.65", "nuclei": [{"nucleus": "²H of atom 160", "is": "an H on metal", "neighbours_(and_how_many_O_each_metal_has)": "Ga at 1.62 Å (3 O), Zn at 1.77 Å (3 O); nearest O at 2.79 and 2.83 Å", "C_Q_MHz": {"r²SCAN": 0.078, "LAK": 0.081, "HSE06": 0.08}, "η": {"r²SCAN": 0.22, "LAK": 0.22, "HSE06": 0.23}}, {"nucleus": "¹⁷O of atom 95", "is": "the most changed O within 4 Å", "neighbours_(and_how_many_O_each_metal_has)": "Zn at 1.88 Å (3 O), In at 2.01 Å (4 O), In at 2.08 Å (6 O)", "from_the_defect_Å": 2.96, "in_the_perfect_film": "Zn at 1.92 Å (4 O), In at 2.01 Å (4 O), In at 2.07 Å (6 O)", "moved_from_there_Å": 0.12, "in_the_perfect_film_in_r²SCAN": {"C_Q_MHz": 5.57, "η": 0.19}, "C_Q_MHz": {"r²SCAN": 5.16, "LAK": 4.67, "HSE06": 5.45}, "η": {"r²SCAN": 0.14, "LAK": 0.12, "HSE06": 0.15}}, {"nucleus": "⁷¹Ga of atom 41", "is": "the nearest metal to an H on metal", "neighbours": "O at 1.84, 1.85 and 1.86 Å; H at 1.62 Å; nearest metal Zn at 2.95 Å", "from_the_defect_Å": 1.62, "in_the_perfect_film": "O at 1.83, 1.86, 1.87 and 1.88 Å; nearest metal Zn at 2.98 Å", "moved_from_there_Å": 0.25, "in_the_perfect_film_in_r²SCAN": {"C_Q_MHz": 16.5, "η": 0.42}, "C_Q_MHz": {"r²SCAN": -10.3, "LAK": -10.2, "HSE06": -11.0}, "η": {"r²SCAN": 0.64, "LAK": 0.64, "HSE06": 0.6}}], "other_atoms_within_4_Å": {"columns": "the atom (and its neighbours), its distance from the defect in Å, C_Q in MHz in the perfect film in r²SCAN, the same here in r²SCAN, LAK and HSE06, and η here in r²SCAN", "rows": ["Zn 66 (3 O and 1 H, was 4 O) 1.77 23.9 21.9 21.8 21.9 0.94", "O 136 (InGaZn, was InGaZn2) 2.67 -3.83 4.73 4.41 4.95 0.96", "Zn 44 (4 O) 2.68 35.0 20.8 21.2 20.9 0.67", "O 119 (In2Ga) 2.80 6.06 5.66 5.26 5.93 0.46", "O 116 (GaZn3) 2.81 3.41 4.16 3.98 4.26 0.54", "O 124 (InGaZn) 2.83 4.88 5.54 5.12 5.75 0.51", "O 113 (Ga2Zn2) 2.88 -4.20 -3.53 -3.32 -3.74 0.46", "In 21 (5 O) 2.97 253 194 191 205 0.19", "O 86 (In2GaZn) 3.19 -2.44 -2.34 -2.30 -2.40 0.69", "O 123 (In2Ga) 3.19 5.66 5.76 5.34 6.00 0.33", "O 115 (InZn3) 3.29 -2.54 -2.89 -2.71 -3.11 0.33", "O 91 (InZn3) 3.51 -1.69 -2.23 -2.10 -2.33 0.23", "Ga 36 (4 O) 3.56 15.2 16.0 16.0 16.6 0.26", "In 12 (4 O) 3.57 172 -201 -198 -214 0.89", "O 93 (In4) 3.81 -3.66 -3.14 -2.97 -3.32 0.31", "Zn 67 (4 O) 3.81 19.4 21.7 22.3 22.5 0.92", "Zn 62 (5 O) 3.84 10.8 -12.8 -13.1 -13.2 1.00", "In 2 (6 O) 3.85 151 -157 -155 -164 0.91", "O 155 (InGaZn) 3.97 3.64 -3.69 -3.47 -3.85 0.95"]}, "run_times": ["r²SCAN ground state, with core levels and field gradients, in VASP, 2 runs (161 atoms): 484 to 686 s each on 16 vCPUs (AMD EPYC, Intel Xeon).", "LAK ground state, with core levels and field gradients, in VASP (161 atoms): 807 s on 16 vCPUs (AMD EPYC).", "HSE06 ground state, with core levels and field gradients, in VASP (161 atoms): 2,080 s on 16 vCPUs (Intel Xeon)."]}